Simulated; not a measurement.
{"formula": "ZrRh5In2", "space_group": "I4/mmm", "property": "electric field gradients and quadrupole couplings", "method": {"name": "r²SCAN", "program": "dft", "known_error": "In our tests on 74 crystals, 83 quadrupole couplings of various elements lay typically 10% from the measured ones, and within 25% four times in five, though small ones can be far off."}, "notes": ["The gradients are for atoms at rest. Vzz is the tensor's principal value of largest size. A coupling is the size of eQVzz/h, for the isotope's tabulated quadrupole moment Q (Stone, IAEA, INDC(NDS)-0833, 2021). A site's number counts its element's sites in the structure's order.", "Spin–orbit coupling is left out, which can move the gradients at and beside In. In our tests it moved some heavy elements' by next to nothing, and Bi's in Bi₂Se₃ by over half."], "caution": "Some of these results are doubtful; see the notes after them.", "values": {"sites": {"Zr": {"Vzz_1e21_V_per_m2": -0.73, "asymmetry": 0.0, "isotope": "91Zr", "quadrupole_coupling_size_MHz": 3.09, "highest_NQR_line_MHz": 0.927}, "Rh1": {"Vzz_1e21_V_per_m2": -1.55, "asymmetry": 0.0}, "Rh2": {"Vzz_1e21_V_per_m2": -3.62, "asymmetry": 0.87}, "In": {"Vzz_1e21_V_per_m2": -5.16, "asymmetry": 0.0, "Vzz_axis": "along c", "isotope": "115In", "quadrupole_coupling_size_MHz": 96.4, "highest_NQR_line_MHz": 16.1}}}, "structure": {"cell": {"a": 4.176, "c": 14.575}, "sites": [["Zr", "2a", 0, 0, 0], ["Rh", "2b", 0, 0, 0.5], ["Rh", "8g", 0, 0.5, 0.1253], ["In", "4e", 0, 0, 0.25]], "relaxed_in": "r²SCAN", "starting_structure": "a calculated one from the Alexandria database"}, "ground_state": {"method": "r²SCAN", "program": "dft", "energy_above_hull_meV_per_atom": 88, "magnetic_order": "none"}, "notes_on_the_results": {"notes": ["By Löwdin's projections, In's p orbital along the axis of Vzz holds 0.82 electrons, and the two across it 0.69 each on average. These counts move charge from anions to cations, so they compare only between sites with like neighbours, and to about 0.03 electron. In our tests an imbalance of under 0.2 electron followed the gradient poorly.", "At Zr, Rh1 and Rh2, a coarser mesh of k-points may change the gradient by up to a quarter, or by 0.04 × 10²¹ V/m² where it is small.", "Where the asymmetry is near 1, Vzz's sign and axis say little."]}, "run_times": {"this_property": ["r²SCAN single point with electric field gradients (8 atoms, 3,087 k-points): 9 s on 16 vCPUs (AMD EPYC).", "r²SCAN single point with electric field gradients (8 atoms, 1,728 k-points): 47 s on 4 vCPUs (Intel Xeon).", "r²SCAN single point (8 atoms, 800 k-points): 34 s on 4 vCPUs (Intel Xeon).", "Together these used 7.8 vCPU-minutes."]}}